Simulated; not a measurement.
{"formula": "Cd2OS", "space_group": "Cmc2_1", "property": "refractive index and optical absorption", "method": {"name": "r²SCAN by independent particles, moved to HSE06's gap, without excitons, local fields, phonons or spin–orbit coupling", "program": "dft", "known_error": "In our tests on 54 crystals with direct gaps over 1.2 eV, it missed the refractive index measured below the gap by 3% on average, while Abbe numbers were about a quarter too high, and absorption near the edge was often only half the measured."}, "notes": ["The onsets share the error of HSE06's gap. In our tests on 150 semiconductors to which it gave 1 to 4 eV, HSE06 missed the measured gap by 0.3 eV on average, and was up to about 1 eV too narrow in ionic ones.", "The remaining notes are on the crystal's structure and ground state.", "The gap of an oxide of Zn, Cd, In or tetravalent Sn in r²SCAN is often half the real one."], "caution": "The crystal's structure or ground state is in some doubt; see the notes after the results.", "structure": {"cell": {"a": 3.66, "b": 13.643, "c": 6.087}, "sites": [["Cd", "4a", 0, 0.0644, 0], ["Cd", "4a", 0, 0.3306, 0.0594], ["O", "4a", 0, 0.0795, 0.6419], ["S", "4a", 0, 0.3188, 0.6351]], "relaxed_in": "r²SCAN", "starting_structure": "a calculated one from the Open Quantum Materials Database"}, "values": {"refractive_index_at_long_wavelengths": 2.42, "electronic_permittivity": 5.88, "refractive_index_at_589_nm": 2.54, "refractive_index_at_589_nm_by_polarisation": {"along a": 2.46, "along b": 2.66, "along c": 2.5}, "birefringence_at_long_wavelengths": 0.061, "birefringence_at_589_nm": 0.2, "abbe_number": null, "onset_of_direct_absorption_at_1_per_μm_eV": 1.28, "onset_above_band_gap_eV": 0.21, "onset_of_direct_absorption_at_10_per_μm_eV": 2.89, "direct_absorption_at_589_nm_per_μm": 6.3, "efficiency_of_an_ideal_solar_cell_0.5_μm_thick_by_direct_absorption_percent": 26.0}, "ground_state": {"method": "r²SCAN", "program": "dft", "energy_above_hull_meV_per_atom": 94, "magnetic_order": "none"}, "notes_on_the_results": {"notes": ["Every transition is moved up by 0.55 eV, which makes the least direct gap 1.15 eV, as in HSE06. The band gap in HSE06 is 1.07 eV, and without phonons nothing is absorbed between the two.", "The transition across r²SCAN's least direct gap, at Γ, is allowed: its Kane energy 2|p|²/m is 1.32 eV, as a mean over polarisations (3.9 along a, 0.00 along b and 0.00 along c).", "Some polarisation reaches 1 per μm at 1.17 eV, and at 1.65 eV all of them do, a spread of 0.48 eV. By axis, it is first reached at 1.17 eV along a, 1.65 eV along b and 1.50 eV along c.", "Up to 8 eV, the mean ε₂, smoothed, has a peak of 6.5 at 5.3 eV.", "Light of 589 nm lies above the direct gap, so the index there is the real part of a complex one, which we haven't tested and which can change fast with the wavelength. The mean index doesn't rise from 656 nm to 486, where it is 2.58 and 2.52, so it has no Abbe number.", "Sunlight (AM1.5G) offers 44.9 mA/cm² above the band gap of 1.07 eV, of which a film 500 nm thick on a mirror, with no reflection at its front, absorbs 36.6 by direct transitions. With only the radiative loss of a perfect absorber with that gap, a film's efficiency would be 26.0%.", "The remaining notes are on the crystal's structure and ground state.", "Another structure of this formula, one from Alexandria in space group I-42d, lies 22 meV per atom below the crystal."]}, "run_times": {"this_property": ["HSE06 single point with band energies (8 atoms, 135 k-points, bands at 4 k-points): 57 s on 16 vCPUs (AMD EPYC).", "r²SCAN single point with independent-particle optics, 2 runs (8 atoms, 240 k-points): 20 s (1 k-point for the optics, 12 empty bands) and 6.3 min (31 empty bands) on 4 vCPUs (AMD EPYC).", "Together these used 42 vCPU-minutes."]}}